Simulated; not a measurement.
{"molecule": "AsMe2(SiMe3)", "what": "How dimethyl(trimethylsilyl)arsine ionises, takes up an electron and breaks into ions, in the gas", "formula": "C5H15AsSi", "ligands": {"Me": "methyl", "SiMe3": "trimethylsilyl"}, "about": "Each species is calculated as one molecule in vacuum, in its lowest form found. Molecules are chosen to fill series, and some have never been made.", "series": ["The ions of MMe2(SiMe3), in the gas", "The ions of As(SiMe3)X2, in the gas", "The ions of AsMe2X, in the gas", "Ions by the loss of Me from MMe2(SiMe3), in the gas", "Ions by the loss of X from As(SiMe3)X2, in the gas", "Ions by the loss of Me from AsMe2X, in the gas", "Ions by the loss of SiMe3 from MMe2(SiMe3), in the gas", "Ions by the loss of SiMe3 from As(SiMe3)X2, in the gas", "Ions by the loss of X from AsMe2X, in the gas"], "method": {"program": "PySCF 2.15.1, with density fitting. Our own code converges most of its orbitals, by direct minimisation, moves the atoms, and does some of its sums in a faster order.", "structures": "Relaxed in ωB97X-D3(BJ) and def2-TZVP (def2-SVP on C and H past 12 atoms), with core potentials beyond Kr, and with diffuse s and p functions for an anion. Differences of its forces gave the harmonic vibrations. Hirshfeld's charges and spins rest on spherical, spin-restricted Hartree–Fock atoms in their ground configurations, with fractional fillings.", "search": "A neutral's shapes, conformers and spins were searched with the learned potential OrbMol-v2, and then with DFT. Each ion was relaxed in its likely spins, first in def2-SVP, from the neutral's structure, from forms that the potential proposed and, with up to 8 atoms, from stretched and bent ones. It's the lowest form that any start reached, even if its bonds changed. Other isomers weren't searched for, and may lie lower.", "energies": "Differences of single points on those structures, with all electrons and scalar relativity (X2C), in x2c-TZVPPall with diffuse s, p and d functions (on H, x2c-TZVPall with a diffuse s). Each electronic state is the lowest found in ωB97X-D3(BJ), and the other methods start from it. Open shells are unrestricted, and so is a singlet where that was found to lower it. The main method is ωB97M-V, whose VV10 term is added after convergence, and B2GP-PLYP is a double hybrid. Each species has the spin that is lowest in ωB97M-V, unless all three other functionals put another lower. PBE0, and r²SCAN more so, tend to spread a hole or an extra electron too widely, which makes such ions too stable. An anion counts only if it holds its electron, in ωB97M-V and at its own structure, since the energy of one that doesn't depends on the basis.", "CCSD(T)": "On BHandHLYP's determinant of the same state, in x2c-QZVPPall with diffuse s to f functions (on H, x2c-TZVPPall with diffuse s and p). The empty orbitals are cut to the natural ones with fillings over about 10⁻⁴, and MP2 adds the rest. The valence is correlated, with the outer core of groups 1 to 12 and the filled d shell of groups 13 and 14. It isn't extrapolated to a complete basis.", "shared_terms": "Every method's value includes the same spin–orbit shift, from two-component X2C with Boettger's screening, in a split-valence basis, with 30% exact and 70% non-collinear Slater exchange, whose spin part is scaled where a transition metal's spin would otherwise change. In tests that scaling itself lowered a state by up to 0.14 eV (2% of an ionisation energy), and which states had it isn't recorded. The shift can also miss much of a degenerate level's lowering, which matters most in small radicals of heavy metals. Adiabatic values and thresholds are for 0 K, with the same unscaled zero-point energies. Vertical ones have none. An affinity is positive where the anion lies below the neutral.", "neutrals_whose_search_was_refined_in_PBE0-D3(BJ)_in_dft": ["AsMe2(SiMe3)", "CH3", "AsMe2", "SiMe3"]}, "checks_against_measurements": ["On 58 measured vertical ionisation energies of main-group molecules (all closed-shell, and mostly halides, hydrides and organics), ωB97M-V is off by a mean of 0.14 eV (1.3%), which passes the limit of 3% that was set beforehand, as do its trends. It had no case like this one, so this counts as unchecked.", "On 34 measured adiabatic ionisation energies of main-group molecules (mostly small hydrides, halides and alkyls, and none of Ga, In, Sn or Zn), ωB97M-V is off by a mean of 0.16 eV (1.6%), which passes the limit of 3% that was set beforehand, as do its trends. It had no case like this one, so this counts as unchecked.", "On 16 measured thresholds of dissociative ionisation (of halomethanes, three hydrides and three carbonyls), ωB97M-V is off by a mean of 0.25 eV (2.1%), which passes the limit of 3% that was set beforehand, as do its trends. It had no case like this one, so this counts as unchecked.", "Vertical affinities and the other thresholds have no check of their own."], "check_of_the_search": "120 of these molecules, of up to 25 atoms, were drawn at random and calculated again from other starts, with twice the search. Of 63 main-group ones, 59 kept their ionisation energies and adiabatic affinity within 0.05 eV (about 0.5% of an ionisation energy), and in 1 a value changed by over 0.2 eV or only one search found the ion. Of 57 with a transition metal, 54 kept their ionisation energies and adiabatic affinity within 0.05 eV (about 0.5% of an ionisation energy), and in none a value changed by over 0.2 eV or only one search found the ion.", "check_in_a_second_code": "Psi4 1.11 repeated ωB97M-V's single points for 56 small molecules drawn at random, from its own first guess and with no search for the electronic state. Of 99 adiabatic ionisation energies and affinities, 88 agree within 0.02 eV (about 0.2% of an ionisation energy, or 1% of an affinity), and 9 differ by over 0.1 eV. In 8 of those Psi4's total energies are the higher, as they would be if it stopped in a higher state. The median difference is 0.3 meV. ", "ionisation": {"vertical_ionisation_energy": {"eV": {"ωB97M-V": 8.0, "PBE0-D3(BJ)": 7.9, "r²SCAN-D4": 7.86, "B2GP-PLYP-D3(BJ)": 7.99, "CCSD(T)": 8.1}, "agreement": "They agree on its sign, and span 0.24 eV (3% of ωB97M-V's).", "of_which_eV": {"spin–orbit": 0.0}}, "adiabatic_ionisation_energy": {"eV": {"ωB97M-V": 7.3, "PBE0-D3(BJ)": 7.2, "r²SCAN-D4": 7.19, "B2GP-PLYP-D3(BJ)": 7.28, "CCSD(T)": 7.4}, "agreement": "They agree on its sign, and span 0.21 eV (3% of ωB97M-V's).", "of_which_eV": {"zero-point": -0.01, "spin–orbit": 0.0}}, "the_ion's_relaxation_from_the_neutral's_structure_in_ωB97M-V_eV": -0.69, "the_orbital_that_is_emptied_in_ωB97M-V": {"percent_on": {"As 4p": 65, "C 2p": 9, "H 1s": 8, "Si 3p": 8, "As 4s": 8}, "rms_radius_Å": 1.9, "without_that_electron_it_is_a": "doublet"}}, "attachment": {"notes": ["At the neutral's structure, AsMe2(SiMe3)⁻ isn't bound in these calculations, so no vertical affinity is given.", "No form of AsMe2(SiMe3)⁻ was found that holds its electron and lies less than 1 eV above AsMe2(SiMe3), in ωB97X-D3(BJ) and without zero-point energy."]}, "breaking": {"a_threshold_is": "The least energy that an electron has to bring, for two parts at rest in their lowest forms. An ion can appear later than that, since no barrier or rate of breaking is calculated, and attachment happens only at the molecule's resonances, which aren't calculated either. A negative threshold means that the step gives out energy. To break a bond into neutrals or an ion pair, an electron usually has to excite the molecule first, which can take several eV more than the energy given. Only the breaks that are listed were calculated, and another, such as one within a ligand or the loss of H2 or HX, may need less.", "breaks": [{"parts": [{"species": "AsMe(SiMe3)", "name": "methyl(trimethylsilyl)arsenic", "spins": {"AsMe(SiMe3)": "doublet", "AsMe(SiMe3)⁺": "singlet", "AsMe(SiMe3)⁻": "singlet"}, "in_ωB97M-V_eV": {"adiabatic ionisation energy, to AsMe(SiMe3)⁺ (rearranged)": 7.17, "adiabatic electron affinity": 1.27}, "notes": ["AsMe(SiMe3)⁺ has 1 new As–C contact at a bonding distance (2.08 Å).", "In the search's def2-SVP, the lowest form with the neutral's bonds is a triplet 0.7 eV higher, which may not be a minimum."]}, {"species": "CH3", "name": "methyl radical", "spins": {"CH3": "doublet", "CH3⁺": "singlet", "CH3⁻": "singlet"}, "in_ωB97M-V_eV": {"adiabatic ionisation energy": 9.74, "adiabatic electron affinity": 0.05}}], "thresholds": [{"bond dissociation energy at 0 K": "AsMe2(SiMe3) → AsMe(SiMe3) + CH3", "eV": {"ωB97M-V": 2.68, "PBE0-D3(BJ)": 2.63, "r²SCAN-D4": 2.45, "B2GP-PLYP-D3(BJ)": 2.62, "CCSD(T)": 2.67}, "agreement": "They agree on its sign, and span 0.23 eV (9% of ωB97M-V's).", "of_which_eV": {"zero-point": -0.22, "spin–orbit": 0.0}}, {"dissociative ionisation": "e⁻ + AsMe2(SiMe3) → AsMe(SiMe3)⁺ (rearranged) + CH3 + 2 e⁻", "eV": {"ωB97M-V": 9.85, "PBE0-D3(BJ)": 9.78, "r²SCAN-D4": 9.65, "B2GP-PLYP-D3(BJ)": 9.84, "CCSD(T)": 9.98}, "agreement": "They agree on its sign, and span 0.33 eV (3% of ωB97M-V's).", "of_which_eV": {"zero-point": -0.2, "spin–orbit": 0.0}, "dissociation_energy_of_AsMe2(SiMe3)⁺_into_these_in_ωB97M-V_eV": 2.55}, {"dissociative ionisation": "e⁻ + AsMe2(SiMe3) → AsMe(SiMe3) + CH3⁺ + 2 e⁻", "eV": {"ωB97M-V": 12.41, "PBE0-D3(BJ)": 12.62, "r²SCAN-D4": 12.6, "B2GP-PLYP-D3(BJ)": 12.39, "CCSD(T)": 12.48}, "agreement": "They agree on its sign, and span 0.23 eV (2% of ωB97M-V's).", "of_which_eV": {"zero-point": -0.18, "spin–orbit": 0.0}, "dissociation_energy_of_AsMe2(SiMe3)⁺_into_these_in_ωB97M-V_eV": 5.11}, {"dissociative attachment": "e⁻ + AsMe2(SiMe3) → AsMe(SiMe3)⁻ + CH3", "eV": {"ωB97M-V": 1.4, "PBE0-D3(BJ)": 1.43, "r²SCAN-D4": 1.22, "B2GP-PLYP-D3(BJ)": 1.37, "CCSD(T)": 1.3}, "agreement": "They agree on its sign, and span 0.21 eV (15% of ωB97M-V's).", "of_which_eV": {"zero-point": -0.26, "spin–orbit": 0.0}}, {"dissociative attachment": "e⁻ + AsMe2(SiMe3) → AsMe(SiMe3) + CH3⁻", "eV": {"ωB97M-V": 2.62, "PBE0-D3(BJ)": 2.7, "r²SCAN-D4": 2.58, "B2GP-PLYP-D3(BJ)": 2.66, "CCSD(T)": 2.62}, "agreement": "They agree on its sign, and span 0.12 eV (5% of ωB97M-V's).", "of_which_eV": {"zero-point": -0.25, "spin–orbit": 0.0}}, {"ion pair": "e⁻ + AsMe2(SiMe3) → AsMe(SiMe3)⁺ (rearranged) + CH3⁻ + e⁻", "eV": {"ωB97M-V": 9.79, "PBE0-D3(BJ)": 9.85, "r²SCAN-D4": 9.78, "B2GP-PLYP-D3(BJ)": 9.89, "CCSD(T)": 9.93}, "agreement": "They agree on its sign, and span 0.15 eV (2% of ωB97M-V's).", "of_which_eV": {"zero-point": -0.23, "spin–orbit": 0.0}}]}, {"parts": [{"species": "AsMe2", "name": "dimethylarsenic", "spins": {"AsMe2": "doublet", "AsMe2⁺": "singlet", "AsMe2⁻": "singlet"}, "in_ωB97M-V_eV": {"adiabatic ionisation energy": 7.77, "adiabatic electron affinity": 0.64}}, {"species": "SiMe3", "name": "trimethylsilyl radical", "spins": {"SiMe3": "doublet", "SiMe3⁺": "singlet", "SiMe3⁻": "singlet"}, "in_ωB97M-V_eV": {"adiabatic ionisation energy": 6.05, "adiabatic electron affinity": 0.92}}], "thresholds": [{"bond dissociation energy at 0 K": "AsMe2(SiMe3) → AsMe2 + SiMe3", "eV": {"ωB97M-V": 2.87, "PBE0-D3(BJ)": 2.77, "r²SCAN-D4": 2.65, "B2GP-PLYP-D3(BJ)": 2.83, "CCSD(T)": 2.85}, "agreement": "They agree on its sign, and span 0.22 eV (8% of ωB97M-V's).", "of_which_eV": {"zero-point": -0.09, "spin–orbit": 0.0}}, {"dissociative ionisation": "e⁻ + AsMe2(SiMe3) → AsMe2⁺ + SiMe3 + 2 e⁻", "eV": {"ωB97M-V": 10.64, "PBE0-D3(BJ)": 10.63, "r²SCAN-D4": 10.6, "B2GP-PLYP-D3(BJ)": 10.66, "CCSD(T)": 10.71}, "agreement": "They agree on its sign, and span 0.11 eV (1% of ωB97M-V's).", "of_which_eV": {"zero-point": -0.12, "spin–orbit": -0.01}, "dissociation_energy_of_AsMe2(SiMe3)⁺_into_these_in_ωB97M-V_eV": 3.34}, {"dissociative ionisation": "e⁻ + AsMe2(SiMe3) → AsMe2 + SiMe3⁺ + 2 e⁻", "eV": {"ωB97M-V": 8.92, "PBE0-D3(BJ)": 9.01, "r²SCAN-D4": 8.94, "B2GP-PLYP-D3(BJ)": 9.0, "CCSD(T)": 9.11}, "agreement": "They agree on its sign, and span 0.19 eV (2% of ωB97M-V's).", "of_which_eV": {"zero-point": -0.11, "spin–orbit": 0.0}, "dissociation_energy_of_AsMe2(SiMe3)⁺_into_these_in_ωB97M-V_eV": 1.62}, {"dissociative attachment": "e⁻ + AsMe2(SiMe3) → AsMe2⁻ + SiMe3", "eV": {"ωB97M-V": 2.23, "PBE0-D3(BJ)": 2.2, "r²SCAN-D4": 2.08, "B2GP-PLYP-D3(BJ)": 2.23, "CCSD(T)": 2.14}, "agreement": "They agree on its sign, and span 0.15 eV (7% of ωB97M-V's).", "of_which_eV": {"zero-point": -0.13, "spin–orbit": 0.0}}, {"dissociative attachment": "e⁻ + AsMe2(SiMe3) → AsMe2 + SiMe3⁻", "eV": {"ωB97M-V": 1.95, "PBE0-D3(BJ)": 2.06, "r²SCAN-D4": 1.96, "B2GP-PLYP-D3(BJ)": 2.06, "CCSD(T)": 1.93}, "agreement": "They agree on its sign, and span 0.13 eV (7% of ωB97M-V's).", "of_which_eV": {"zero-point": -0.15, "spin–orbit": 0.0}}, {"ion pair": "e⁻ + AsMe2(SiMe3) → AsMe2⁻ + SiMe3⁺ + e⁻", "eV": {"ωB97M-V": 8.28, "PBE0-D3(BJ)": 8.44, "r²SCAN-D4": 8.37, "B2GP-PLYP-D3(BJ)": 8.4, "CCSD(T)": 8.4}, "agreement": "They agree on its sign, and span 0.16 eV (2% of ωB97M-V's).", "of_which_eV": {"zero-point": -0.15, "spin–orbit": 0.0}}]}], "notes": ["In ωB97M-V the lowest dissociative ionisation here is e⁻ + AsMe2(SiMe3) → AsMe2 + SiMe3⁺ + 2 e⁻, at 8.92 eV. It's the lowest in the other methods too.", "In ωB97M-V the lowest dissociative attachment here is e⁻ + AsMe2(SiMe3) → AsMe(SiMe3)⁻ + CH3, at 1.40 eV. It's the lowest in the other methods too."]}, "structures": [{"species": "AsMe2(SiMe3)", "spin": "singlet", "in_ωB97X-D3(BJ)": {"parts": [{"part": "As", "count": 1, "Hirshfeld_charge_e": 0.04}, {"part": "Me", "count": 2, "distances_Å": {"As–C": 1.967}, "Hirshfeld_charge_e": -0.04}, {"part": "SiMe3", "count": 1, "distances_Å": {"As–Si": 2.344}, "Hirshfeld_charge_e": 0.05}], "angles_degrees": {"C–As–C": [98], "C–As–Si": [97]}, "zero_point_energy_eV": 5.091, "atoms_Å": "As 0.000 0.000 0.000; C -0.119 0.603 -1.868; H -0.476 1.640 -1.946; H 0.870 0.527 -2.342; H -0.812 -0.053 -2.415; C -1.763 0.632 0.600; H -1.968 1.661 0.270; H -1.814 0.590 1.698; H -2.541 -0.033 0.197; C 2.980 1.667 0.093; Si 1.255 1.804 0.814; C 1.319 1.656 2.681; C 0.509 3.460 0.344; H 2.959 1.747 -1.005; H 3.632 2.469 0.477; H 3.440 0.700 0.353; H 0.311 1.720 3.120; H 1.928 2.464 3.119; H 1.760 0.694 2.985; H 0.443 3.580 -0.749; H 1.135 4.281 0.733; H -0.501 3.582 0.763"}}, {"species": "AsMe2(SiMe3)⁺", "spin": "doublet", "⟨S²⟩_in_ωB97M-V": 0.75, "starts_relaxed": {"by the learned potential": 22, "by DFT": 2}, "in_ωB97X-D3(BJ)": {"parts": [{"part": "As", "count": 1, "Hirshfeld_charge_e": 0.38, "Hirshfeld_spin": 0.74}, {"part": "Me", "count": 2, "distances_Å": {"As–C": 1.919}, "Hirshfeld_charge_e": 0.11, "Hirshfeld_spin": 0.07}, {"part": "SiMe3", "count": 1, "distances_Å": {"As–Si": 2.408}, "Hirshfeld_charge_e": 0.4, "Hirshfeld_spin": 0.12}], "angles_degrees": {"C–As–C": [107], "C–As–Si": [116]}, "zero_point_energy_eV": 5.082, "atoms_Å": "As 0.000 0.000 0.000; C -0.102 0.018 -1.917; H -0.577 0.961 -2.234; H 0.907 -0.050 -2.343; H -0.712 -0.827 -2.263; C -1.808 0.060 0.643; H -2.271 1.000 0.302; H -1.815 0.019 1.740; H -2.373 -0.789 0.234; C 3.133 1.218 0.166; Si 1.517 1.589 0.986; C 1.432 1.215 2.796; C 0.754 3.210 0.495; H 3.079 1.338 -0.927; H 3.890 1.928 0.538; H 3.487 0.202 0.397; H 0.413 1.329 3.195; H 2.078 1.929 3.336; H 1.794 0.201 3.023; H 0.715 3.339 -0.597; H 1.382 4.022 0.902; H -0.258 3.337 0.909"}}], "run_times": ["ωB97X-D3(BJ) relaxations of a neutral species, with its vibrations, and its single points in four functionals and with spin–orbit coupling, and its ions at that structure, its Hartree–Fock orbitals and its dipole in small fields, in PySCF, 2 runs (18 to 22 atoms): 878 to 985 s each on 8 vCPUs (AMD EPYC, Intel Xeon).", "CCSD(T) in a quadruple-zeta basis, in PySCF, 9 runs (18 to 22 atoms): 319 to 10,059 s each on 16 vCPUs (AMD EPYC, Intel Xeon).", "search over the ions' shapes, conformers and spins, with the learned potential OrbMol-v2, 5 runs (4 to 22 atoms): 24 to 86 s each on 4 vCPUs (AMD EPYC).", "ωB97X-D3(BJ) relaxations of a cation, with its vibrations, and its single points in four functionals and with spin–orbit coupling, in PySCF, 2 runs (18 to 22 atoms): 736 to 1,304 s each on 8 vCPUs (AMD EPYC, Intel Xeon).", "ωB97X-D3(BJ) relaxations of an anion, in PySCF (22 atoms): 671 s on 8 vCPUs (Intel Xeon).", "search over shapes, conformers and spins, with the learned potential OrbMol-v2 (18 atoms): 37 s on 4 vCPUs (AMD EPYC).", "ωB97X-D3(BJ) relaxations of an anion, with its vibrations, and its single points in four functionals and with spin–orbit coupling, in PySCF (18 atoms): 695 s on 8 vCPUs (AMD EPYC).", "ωB97X-D3(BJ) relaxations of a neutral species, with its vibrations, and its single points in four functionals and with spin–orbit coupling, and its ions at that structure, its Hartree–Fock orbitals and its dipole in small fields, in PySCF, 3 runs (4 to 13 atoms): 35 to 498 s each on 4 vCPUs (AMD EPYC).", "CCSD(T) in a quadruple-zeta basis, in PySCF, 6 runs (4 to 9 atoms): 9 to 266 s each on 4 vCPUs (AMD EPYC, Intel Xeon).", "ωB97X-D3(BJ) relaxations of a cation, with its vibrations, and its single points in four functionals and with spin–orbit coupling, in PySCF, 3 runs (4 to 13 atoms): 17 to 318 s each on 4 vCPUs (AMD EPYC).", "ωB97X-D3(BJ) relaxations of an anion, with its vibrations, and its single points in four functionals and with spin–orbit coupling, in PySCF, 3 runs (4 to 13 atoms): 29 to 315 s each on 4 vCPUs (AMD EPYC).", "CCSD(T) in a quadruple-zeta basis, in PySCF, 3 runs (13 atoms): 74 to 508 s each on 8 vCPUs (AMD EPYC)."]}